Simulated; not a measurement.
{"formula": "Co2SiO4", "space_group": "Pnma", "property": "lattice thermal conductivity", "of": {"temperature_K": 300}, "method": {"name": "the phonons' Boltzmann equation with three-phonon, four-phonon and isotope scattering but none by spins, and wave-like tunnelling between branches, on forces from r²SCAN+U", "program": "The DFT code, phono3py 4.13 and FourPhonon 1.3, with our own scripts for the force constants", "known_error": "In our test of r²SCAN near 300 K on 44 crystals that are bonded in three dimensions, it lay typically 13% above single crystals' measured values and 50% above polycrystals', and one in ten was off by a factor of 2. None of those was a metal or a magnet, or held hydrogen."}, "notes": ["Those differ slightly, which adds to the error of any difference between the runs, and can by itself fail a check.", "The conductivity is a mean over directions, for the perfect lattice as it is at 0 K, whether or not that survives to this temperature.", "The force constants were fitted to the forces in 50 randomly displaced supercells, with Born charges found by perturbation theory with PBEsol+U, on the crystal as relaxed in that, with a U of 3.32 eV on Co.", "The forces are those of the antiferromagnetic state that was calculated, at 0 K. Heat that the spins carry is left out, and so is their scattering of phonons. That scattering would lower the lattice's part, above all where the spins are disordered. In our test at 300 K, MnF₂, MnO and MnTe, and NiO and Fe₂O₃ with a U, came out at 0.7 to 1.4 times their measured conductivities, but Cr₂O₃ at 3.4 times.", "The strongest bonds set the cubic forces' share, which says little of a loosely held atom.", "The carriers' medians are weighted by the heat that each mode carries, and that of the free path needn't be the product of the other two. These medians follow whichever modes still carry the heat, so more scattering can raise them.", "Branches are counted from the lowest at each wavevector.", "The phonons' mesh has 189 wavevectors, and a listed mode's share of the heat is that of all its equivalent wavevectors together. The modes nearest Γ also stand for the longer waves that the mesh misses, so their shares, and those of the lowest frequencies, depend on the mesh.", "Tunnelling between branches is in the conductivity, and is left out of the shares of the heat and of the medians.", "The grains' walls are taken to scatter every phonon. The values by axis within one grain have the bulk crystal's tunnelling.", "An element's sites are numbered in the order in which the structure lists them.", "The heat capacity and the diffusivity too are the vibrations' alone.", "Wavevectors q are in the reciprocal axes of the conventional cell.", "The remaining notes are on the crystal's structure and ground state.", "In our tests on oxides, the gap in r²SCAN with a U missed measured ones by 0.5 eV on average, and was about as often too wide as too narrow.", "r²SCAN+U can choose the wrong magnetic order, or give one to a crystal that really has none."], "structure": {"cell": {"a": 10.265, "b": 6.027, "c": 4.799}, "sites": [["Co", "4a", 0, 0, 0], ["Co", "4c", 0.2207, 0.25, 0.4899], ["Si", "4c", 0.4039, 0.25, 0.9274], ["O", "4c", 0.0507, 0.25, 0.716], ["O", "4c", 0.408, 0.25, 0.2652], ["O", "8d", 0.165, 0.5343, 0.2806]], "relaxed_in": "r²SCAN+U (U = 2.3 eV on Co)", "starting_structure": "a measured one from the Crystallography Open Database"}, "values": {"conductivity_W_per_m_K": 6.0, "conductivity_by_axis_W_per_m_K": {"a": 3.7, "b": 6.7, "c": 7.5}, "isotopically_pure_conductivity_W_per_m_K": 6.0, "conductivity_in_100_nm_grains_W_per_m_K": 4.3, "conductivity_by_axis_within_one_100_nm_grain_W_per_m_K": {"a": 2.8, "b": 4.9, "c": 5.1}, "frequency_below_which_heat_is_carried_in_100_nm_grains_cm-1": {"50%": 91, "90%": 217}, "percent_of_heat_by_the_lowest_three_branches_in_100_nm_grains": 57, "lattice_thermal_diffusivity_mm2_per_s": 2.1, "isochoric_heat_capacity_MJ_per_m3_K": 2.8, "heat_carriers": {"median_free_path_nm": 26, "median_speed_km_per_s": 3.5, "median_lifetime_ps": 7.7, "percent_of_heat_capacity_that_carries_half_the_heat": 0.84}, "frequency_below_which_heat_is_carried_cm-1": {"50%": 73, "90%": 179}, "percent_of_heat_by_frequency_cm-1": {"0 to 50": 21, "50 to 100": 48, "100 to 150": 17, "150 to 200": 6, "200 to 250": 2, "250 to 300": 2, "over 300": 4}, "percent_of_heat_by_branch": {"1": 19, "2": 29, "3": 20, "4": 7, "5": 5, "6": 2, "7 to 84": 19}, "modes_that_carry_the_most_heat": [{"branch": 3, "at": "q = (0, 0, 1/9)", "equivalent_wavevectors": 2, "frequency_cm-1": 61, "speed_km_per_s": 7.7, "lifetime_ps": 32, "percent_of_heat": 7.7}, {"branch": 2, "at": "q = (0, 1/7, 1/9)", "equivalent_wavevectors": 4, "frequency_cm-1": 45, "speed_km_per_s": 4.0, "lifetime_ps": 44, "percent_of_heat": 5.4}, {"branch": 3, "at": "q = (0, 1/7, 0)", "equivalent_wavevectors": 2, "frequency_cm-1": 55, "speed_km_per_s": 6.8, "lifetime_ps": 23, "percent_of_heat": 4.5}, {"branch": 2, "at": "q = (1/3, 0, 1/9)", "equivalent_wavevectors": 4, "frequency_cm-1": 49, "speed_km_per_s": 3.6, "lifetime_ps": 31, "percent_of_heat": 3.9}, {"branch": 3, "at": "q = (0, 1/7, 1/9)", "equivalent_wavevectors": 4, "frequency_cm-1": 78, "speed_km_per_s": 6.9, "lifetime_ps": 7.7, "percent_of_heat": 2.7}, {"branch": 2, "at": "q = (1/3, 1/7, 1/9)", "equivalent_wavevectors": 8, "frequency_cm-1": 58, "speed_km_per_s": 3.7, "lifetime_ps": 11, "percent_of_heat": 2.5}, {"branch": 1, "at": "q = (1/3, 1/7, 1/9)", "equivalent_wavevectors": 8, "frequency_cm-1": 54, "speed_km_per_s": 3.4, "lifetime_ps": 13, "percent_of_heat": 2.4}, {"branch": 4, "at": "q = (1/3, 0, 0)", "equivalent_wavevectors": 2, "frequency_cm-1": 68, "speed_km_per_s": 5.3, "lifetime_ps": 11, "percent_of_heat": 2.1}], "heat_capacity_weighted_anharmonic_linewidth_percent_of_frequency": 2.1, "cubic_forces_at_classical_thermal_displacements_percent_of_harmonic": 14, "four_phonon_percent_of_heat_carrying_phonons_scattering": 6, "tunnelling_percent_of_conductivity": 8}, "ground_state": {"method": "r²SCAN+U", "program": "dft", "energy_above_hull_meV_per_atom": 0, "magnetic_order": "antiferromagnetic"}, "notes_on_the_results": {"notes": ["The conductivity would be 6% higher without four-phonon scattering, and unchanged in the relaxation-time approximation.", "Our own correction for the longest sound waves, which phono3py's mesh samples poorly, gives 14% of the conductivity.", "Tunnelling isn't calculated again for the mean values without four-phonon scattering, with one isotope of each element and in grains, but is held at 0.47 W/(m K).", "By the fitted force constants, the lowest optical mode at Γ is 67 cm⁻¹, moving the atoms mostly along b, with 61% of its kinetic energy on Co (43% on Co1 and 19% on Co2), 26% on O (14% on O3) and 12% on Si; and the lowest mode of the waves that double the cell, at q = (1/2, 0, 0), is 49 cm⁻¹, moving the atoms mostly along b, with 56% of its kinetic energy on Co (32% on Co1 and 24% on Co2), 30% on O (16% on O3) and 14% on Si.", "A separate calculation of its harmonic spectrum, by frozen waves, found no imaginary mode at its own wavevectors."]}, "run_times": {"this_property": ["Drawing of randomly displaced supercells: 2 s on 4 vCPUs (AMD EPYC).", "r²SCAN+U single point, 34 runs (spin-polarised): from 1.9 min to 14 min (both of those: 84 atoms, 2×2×2 k-mesh) on 16 vCPUs, summing to 3.2 h.", "r²SCAN+U single point, with its SCF unconverged, 18 runs (spin-polarised): from 9.7 min (140 atoms, 2 k-points) to 38 min (140 atoms, 6 k-points) on 16 vCPUs (AMD EPYC), summing to 5.7 h.", "r²SCAN+U single point, 18 runs (spin-polarised): from 22 min (84 atoms, 2×2×2 k-mesh) to 2.1 h (112 atoms, 2×2×2 k-mesh) on 32 vCPUs, summing to 17 h.", "r²SCAN+U single point, 2 runs (112 atoms, spin-polarised): 24 min (2 k-points) and 28 min (3 k-points) on 16 vCPUs (AMD EPYC).", "PBEsol+U single point, 2 runs (28 atoms, 36 k-points, spin-polarised): 39 to 50 s each on 4 vCPUs (AMD EPYC).", "PBEsol+U single point (28 atoms, 140 k-points, spin-polarised): 23 s on 16 vCPUs (AMD EPYC).", "PBEsol+U search for the lowest filling of the orbitals (28 atoms, 8 k-points, spin-polarised, light settings): 3.6 min on 4 vCPUs (AMD EPYC).", "PBEsol+U relaxation (28 atoms, 36 k-points, spin-polarised, 5 steps): 17 s on 16 vCPUs (AMD EPYC).", "PBEsol+U single point with band energies, 2 runs (28 atoms, 140 k-points, spin-polarised): 25 s (bands at 31 k-points) and 42 s (bands at 95 k-points) on 16 vCPUs (AMD EPYC).", "PBEsol+U DFPT permittivity and Born charges with their ground state (28 atoms, 48 k-points, 192-point k-mesh for the field's response in a reduced basis, spin-polarised): 6.4 min on 16 vCPUs (AMD EPYC).", "phono3py and FourPhonon, phonon Boltzmann transport with three-phonon scattering and randomly sampled four-phonon processes, after a fit of force constants to given forces (28 atoms, 189 three-phonon q-points): 4.9 min on 16 vCPUs (Intel Xeon).", "Together these used 701 vCPU-hours."]}}